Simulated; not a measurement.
{"formula": "Ca3Ag3Sb2P", "space_group": "P-62m", "property": "band gap", "method": {"name": "HSE06, without phonons or spin–orbit coupling, but for the values that name the coupling", "program": "dft", "known_error": "In our tests HSE06 closed several narrow gaps, of up to 0.3 eV, and an optical one of 0.75 eV. A zero can also be false where the real crystal has a lower symmetry."}, "notes": ["The remaining notes are on the crystal's structure and ground state.", "The ground state's two gaps alone don't show whether spin–orbit coupling has inverted the bands."], "caution": "The crystal's structure or ground state is in some doubt; see the notes after the results.", "structure": {"cell": {"a": 7.387, "c": 4.447}, "sites": [["Ca", "3f", 0.3919, 0, 0], ["Ag", "3g", 0.7642, 0, 0.5], ["Sb", "2d", "1/3", "2/3", 0.5], ["P", "1a", 0, 0, 0]], "relaxed_in": "r²SCAN", "starting_structure": "a calculated one from the Open Quantum Materials Database"}, "values": {"band_gap_eV": 0.0, "band_gap_with_spin_orbit_eV": 0.0}, "ground_state": {"method": "r²SCAN", "program": "dft", "energy_above_hull_meV_per_atom": 33, "band_gap_eV": 0.0, "band_gap_with_spin_orbit_eV": 0.05, "magnetic_order": "none"}, "notes_on_the_results": {"notes": ["The bands touch, cross or nearly do, so any gap is under 0.05 eV.", "The band edges aren't followed once the gap has closed, so how far the bands overlap or have crossed is unknown.", "When HSE06 is made self-consistent with spin–orbit coupling, any gap is still under 0.05 eV.", "The remaining notes are on the crystal's structure and ground state.", "The ground state's bands, in r²SCAN, touch or overlap only slightly, and that functional can close a real gap."]}, "run_times": {"this_property": ["HSE06 single point with band energies (9 atoms, 96 k-points, bands at 2 k-points): 37 s on 16 vCPUs (AMD EPYC).", "HSE06+SOC single point with band energies (9 atoms, 96 k-points, bands at 2 k-points): 3.2 min on 32 vCPUs (AMD EPYC).", "Together these used 1.9 vCPU-hours."]}}